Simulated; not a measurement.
{"material": "amorphous SiO₂/largely crystalline HfO₂ with an oxide layer of 75% Sr and 25% Mg", "family": "dipole layers between amorphous silica and largely crystalline hafnia", "design": {"dopant": "Mg", "codopant": "Sr", "share": 75}, "added_cations_1e14_per_cm2": {"Mg": 1.81, "Sr": 5.44}, "method": "Learned potentials made this structure. NEP89 quenched the two films, and PET-MAD relaxed them, and then, with every mass set to 25 u, melted the middle of the stack at 5000 K, held it at 3200 K for 4.5 ps, cooled it to 1400 K in 9 ps and then to 100 K, and relaxed it. r²SCAN at 500 eV (PAW, Γ point, dipole correction) then relaxed it for up to 12 steps, towards 0.12 eV/Å. Atoms tagged 0 stayed where the potentials put them, and those tagged 2 moved as one body. The undoped stacks' and crystalline oxides' values were calculated beforehand in the DFT code, with the same PAW files. A threshold shift is the vacuum step of a blank, which is the same stack with a layer of HfO₂, less this stack's.", "check_against_measurements": "This method missed its check: for six elements, differences between mean shifts were 0.32 V off, where 0.25 was allowed and predicting no change gives 0.44. That supports a large change's direction, and not its size. The other quantities are unchecked. Measured with Sr alone, in other stacks: the most negative of five caps of unknown dose (Kirsch et al., Applied Physics Letters, 2008), whose shifts were 0.25 to 0.6 V in size (Sivasubramani et al., VLSI Symposium 2007).", "limits": "There is no silicon channel, gate metal or fixed charge, and the layer was put at the interface by hand. The potentials have no explicit long-range electrostatics. PET-MAD's energies favour large dipoles more than r²SCAN's do, so it probably exaggerates differences between layers. The slab's free faces can set its gap. The melt's height is fixed by an assumed volume for each oxide, which the added thickness mostly repeats.", "note": "This is one small glass. Its step scatters from glass to glass by 0.6 to 1.2 V, depending on the layer, so only the mean of many is a prediction. A state's shares are as the DFT code divides it among the atoms, and another division would give other shares.", "zero_of_the_shifts": "The blank only adds HfO₂ to HfO₂, which should shift nothing, yet its vacuum step lies 0.26 ± 0.05 V from that of the stack with no layer, for an unknown cause. So the zero of these shifts is unsure by about that much, and those from the blank were mostly more negative than the measured ones.", "threshold_shift_of_all_cells_V": {"mean": -1.016, "standard_error": 0.078, "cells": 127, "mean_from_the_stack_with_no_layer": -0.744}, "r2SCAN": {"vacuum_step_hafnia_less_silica_eV": -0.713, "slab_gap_eV": 4.435, "highest_filled_state_shares": {"O": 0.95, "Si": 0.0, "Hf": 0.05, "Sr": 0.0, "Mg": 0.0}, "lowest_empty_state_shares": {"O": 0.6, "Si": 0.22, "Hf": 0.12, "Sr": 0.04, "Mg": 0.01}, "threshold_shift_V": -0.237, "largest_force_left_eV_per_angstrom": 0.045, "dopants": {"Mg": {"effective_coordination_number": 3.89, "oxygen_bond_angstrom": 1.964, "share_of_its_oxygens_on_Si": 0.88, "share_of_its_oxygens_on_Hf": 0.12}, "Sr": {"effective_coordination_number": 5.85, "oxygen_bond_angstrom": 2.581, "share_of_its_oxygens_on_Si": 0.57, "share_of_its_oxygens_on_Hf": 0.53}}, "Si_O_Si_bridges": 41, "oxygens_on_one_Si": 14, "O_O_bonds": 0}, "structure_from_the_learned_potentials": {"cell_angstrom": [10.5, 10.5, 29.0], "elements": "O O O O Si O O Si O O O Si O O Si O O Si O O O O O O O O O O Si O Si O Si O O Si O Si O O O O Si O Si O O Si O O Si Si Si O O Si O O O O O Si Si O Si Si O Si Si Si O O O O O O O O O O Hf Hf Hf Hf Hf O Hf O O Hf Hf O O O O O O O O Hf O O O Hf Hf O Hf O O Hf Hf O Hf O O Hf O O O O O O Hf O O Hf Hf Hf O O Hf Hf Hf O Hf O O O O O O O O O O Sr Sr O O O Mg Sr O O Sr O O Sr Mg Sr", "tags": "0100001010110000100011001011011001110111011010101010100011111110001101102121212122212111221212222211221212211112222121111221121121112222111112211111111111111111", "positions_angstrom": [[1.927, 1.31, 7.806], [5.686, 3.109, 13.617], [3.949, 4.829, 6.035], [0.362, 1.265, 5.685], [1.901, 1.433, 6.173], [4.692, 8.739, 5.551], [7.685, 6.532, 12.315], [2.369, 4.428, 6.165], [3.756, 8.623, 16.374], [0.579, 6.617, 7.609], [0.784, 6.655, 11.956], [6.821, 6.302, 11.015], [9.398, 4.539, 7.386], [5.057, 4.369, 8.236], [8.849, 8.543, 6.231], [2.846, 0.21, 5.659], [1.05, 10.347, 9.669], [0.757, 1.27, 8.923], [10.086, 7.746, 5.51], [2.122, 8.178, 6.03], [3.761, 5.962, 14.472], [5.237, 6.484, 11.514], [7.41, 8.107, 5.598], [7.438, 3.297, 8.611], [5.222, 2.682, 10.237], [5.612, 6.641, 6.845], [4.46, 8.141, 9.823], [3.163, 7.813, 12.305], [5.364, 5.053, 6.805], [2.847, 6.074, 10.395], [9.255, 1.709, 14.375], [6.166, 9.104, 7.669], [8.04, 3.655, 7.134], [9.172, 3.03, 15.401], [7.379, 7.224, 9.786], [8.453, 8.366, 9.343], [9.86, 1.13, 8.118], [0.165, 6.965, 15.204], [6.517, 10.327, 12.01], [0.392, 5.111, 9.773], [2.357, 2.89, 5.612], [9.627, 0.117, 11.583], [1.574, 7.871, 12.684], [6.804, 4.389, 6.324], [1.416, 5.46, 11.024], [1.598, 4.3, 7.621], [6.685, 4.773, 10.499], [5.981, 8.136, 6.361], [7.799, 1.642, 10.649], [1.528, 5.65, 5.41], [6.815, 0.284, 10.49], [9.491, 1.085, 6.531], [6.068, 3.69, 9.382], [8.904, 10.156, 6.079], [3.611, 9.394, 7.857], [0.962, 7.053, 6.092], [7.872, 0.829, 14.396], [9.822, 8.351, 10.259], [1.131, 9.249, 12.01], [0.084, 2.152, 10.235], [9.235, 2.455, 12.736], [9.327, 1.7, 11.263], [3.89, 7.198, 10.981], [8.875, 8.168, 7.805], [4.966, 9.235, 8.748], [0.256, 5.11, 8.124], [7.842, 9.794, 9.694], [4.695, 2.678, 14.88], [3.306, 9.262, 6.258], [0.165, 9.633, 10.804], [5.448, 0.045, 9.604], [8.444, 2.309, 6.311], [2.655, 6.547, 23.528], [2.691, 0.015, 19.945], [2.65, 1.298, 23.53], [2.299, 7.509, 18.743], [6.152, 8.987, 23.586], [8.202, 5.451, 17.706], [4.4, 1.337, 21.576], [4.529, 5.866, 17.517], [9.653, 5.176, 22.056], [4.403, 2.59, 23.16], [0.904, 7.839, 23.158], [9.771, 3.477, 17.462], [7.901, 7.84, 23.158], [1.076, 10.115, 17.868], [0.88, 6.227, 19.427], [9.688, 0.014, 19.881], [7.902, 1.34, 21.575], [0.903, 2.589, 23.159], [1.006, 1.332, 19.242], [2.653, 8.987, 23.59], [1.074, 7.958, 14.226], [0.904, 4.061, 21.77], [0.899, 1.338, 21.574], [2.653, 3.738, 23.588], [9.651, 6.544, 23.528], [7.9, 6.589, 21.573], [0.865, 2.266, 17.291], [3.111, 9.295, 18.213], [6.151, 6.546, 23.528], [9.653, 3.735, 23.581], [0.901, 5.566, 15.298], [2.655, 10.426, 22.061], [9.726, 9.256, 18.124], [6.152, 1.297, 23.53], [6.152, 5.176, 22.057], [7.682, 2.9, 18.01], [9.566, 5.312, 20.023], [8.135, 6.587, 19.455], [4.304, 1.605, 19.474], [7.902, 9.312, 21.77], [6.153, 10.426, 22.06], [9.653, 8.984, 23.581], [6.153, 3.738, 23.585], [8.065, 1.339, 19.333], [4.4, 6.587, 21.571], [4.738, 8.459, 19.042], [7.814, 8.06, 18.02], [2.508, 2.563, 19.455], [6.22, 5.729, 19.68], [4.402, 4.06, 21.771], [4.402, 7.838, 23.158], [8.356, 0.182, 17.711], [3.966, 0.645, 17.722], [7.903, 2.59, 23.159], [7.925, 7.013, 16.281], [6.256, 4.32, 17.653], [4.403, 9.31, 21.771], [2.689, 5.349, 19.953], [4.748, 6.948, 15.753], [4.271, 6.612, 19.414], [9.654, 10.425, 22.058], [0.906, 9.312, 21.772], [2.653, 5.175, 22.058], [7.902, 4.062, 21.769], [6.189, 0.645, 19.773], [9.116, 6.733, 14.619], [5.037, 3.345, 18.892], [9.93, 7.746, 19.427], [9.811, 2.528, 19.293], [9.653, 1.293, 23.531], [0.902, 6.586, 21.574], [0.561, 4.949, 17.935], [6.525, 8.183, 15.404], [6.082, 10.346, 16.632], [4.297, 4.027, 11.862], [4.8, 1.042, 14.799], [6.526, 5.621, 15.829], [1.882, 4.372, 12.113], [2.208, 4.773, 14.127], [7.872, 4.575, 13.771], [0.042, 0.814, 14.527], [10.124, 7.836, 16.526], [2.782, 3.952, 17.466], [5.264, 3.251, 16.277], [3.117, 3.107, 14.765], [2.084, 0.76, 15.557], [6.242, 1.154, 13.399], [8.156, 8.871, 13.21]]}, "structure_after_r2SCAN": {"cell_angstrom": [10.5, 10.5, 29.0], "elements": "O O O O Si O O Si O O O Si O O Si O O Si O O O O O O O O O O Si O Si O Si O O Si O Si O O O O Si O Si O O Si O O Si Si Si O O Si O O O O O Si Si O Si Si O Si Si Si O O O O O O O O O O Hf Hf Hf Hf Hf O Hf O O Hf Hf O O O O O O O O Hf O O O Hf Hf O Hf O O Hf Hf O Hf O O Hf O O O O O O Hf O O Hf Hf Hf O O Hf Hf Hf O Hf O O O O O O O O O O Sr Sr O O O Mg Sr O O Sr O O Sr Mg Sr", "tags": "0100001010110000100011001011011001110111011010101010100011111110001101102121212122212111221212222211221212211112222121111221121121112222111112211111111111111111", "positions_angstrom": [[1.927, 1.31, 7.806], [5.962, 2.844, 13.457], [3.949, 4.829, 6.035], [0.362, 1.265, 5.685], [1.901, 1.433, 6.173], [4.692, 8.739, 5.551], [7.808, 6.357, 12.264], [2.369, 4.428, 6.165], [4.074, 8.19, 16.075], [0.579, 6.617, 7.609], [0.93, 6.554, 11.887], [6.895, 6.225, 10.992], [9.398, 4.539, 7.386], [5.057, 4.369, 8.236], [8.849, 8.543, 6.231], [2.846, 0.21, 5.659], [1.063, 10.312, 9.611], [0.757, 1.27, 8.923], [10.086, 7.746, 5.51], [2.122, 8.178, 6.03], [4.107, 5.578, 14.163], [5.344, 6.48, 11.488], [7.41, 8.107, 5.598], [7.438, 3.297, 8.611], [5.217, 2.622, 10.187], [5.612, 6.641, 6.845], [4.522, 8.048, 9.726], [3.286, 7.792, 12.2], [5.364, 5.053, 6.805], [2.964, 5.981, 10.335], [9.479, 1.44, 14.282], [6.166, 9.104, 7.669], [8.04, 3.655, 7.134], [9.443, 2.731, 15.315], [7.426, 7.188, 9.784], [8.489, 8.326, 9.336], [9.86, 1.13, 8.118], [0.446, 6.704, 15.008], [6.696, 10.054, 11.924], [0.438, 5.068, 9.759], [2.357, 2.89, 5.612], [9.68, 0.022, 11.505], [1.714, 7.781, 12.586], [6.804, 4.389, 6.324], [1.543, 5.348, 10.962], [1.598, 4.3, 7.621], [6.686, 4.709, 10.478], [5.981, 8.136, 6.361], [7.818, 1.566, 10.686], [1.528, 5.65, 5.41], [6.895, 0.172, 10.454], [9.491, 1.085, 6.531], [6.05, 3.649, 9.357], [8.904, 10.156, 6.079], [3.611, 9.394, 7.857], [0.962, 7.053, 6.092], [8.102, 0.545, 14.311], [9.856, 8.27, 10.244], [1.191, 9.145, 11.945], [0.118, 2.127, 10.227], [9.359, 2.293, 12.71], [9.378, 1.598, 11.226], [3.993, 7.12, 10.905], [8.875, 8.168, 7.805], [4.966, 9.235, 8.748], [0.256, 5.11, 8.124], [7.92, 9.793, 9.559], [4.964, 2.362, 14.693], [3.306, 9.262, 6.258], [0.228, 9.551, 10.748], [5.476, -0.0, 9.64], [8.444, 2.309, 6.311], [3.061, 6.046, 23.244], [3.085, -0.458, 19.664], [3.057, 0.797, 23.247], [2.683, 7.084, 18.484], [6.559, 8.487, 23.303], [8.607, 5.035, 17.428], [4.806, 0.837, 21.293], [4.856, 5.451, 17.244], [10.06, 4.675, 21.773], [4.809, 2.09, 22.877], [1.31, 7.339, 22.875], [10.123, 3.114, 17.322], [8.308, 7.34, 22.874], [1.435, 9.683, 17.602], [1.287, 5.797, 19.163], [10.07, -0.438, 19.63], [8.308, 0.839, 21.292], [1.309, 2.089, 22.876], [1.387, 0.891, 18.989], [3.06, 8.487, 23.306], [1.325, 7.82, 14.15], [1.311, 3.561, 21.487], [1.305, 0.838, 21.291], [3.06, 3.238, 23.304], [10.058, 6.044, 23.245], [8.306, 6.089, 21.29], [1.218, 1.869, 17.078], [3.473, 8.859, 17.916], [6.557, 6.046, 23.245], [10.059, 3.235, 23.298], [1.186, 5.324, 15.071], [3.062, 9.925, 21.778], [10.079, 8.843, 17.926], [6.559, 0.797, 23.247], [6.559, 4.676, 21.774], [8.035, 2.503, 17.846], [9.97, 4.823, 19.726], [8.549, 6.13, 19.2], [4.693, 1.135, 19.212], [8.309, 8.812, 21.487], [6.559, 9.926, 21.777], [10.06, 8.484, 23.298], [6.56, 3.237, 23.302], [8.438, 0.903, 19.083], [4.807, 6.087, 21.288], [5.108, 8.037, 18.743], [8.164, 7.644, 17.842], [2.898, 2.092, 19.243], [6.604, 5.27, 19.355], [4.809, 3.56, 21.488], [4.809, 7.338, 22.875], [8.731, -0.229, 17.453], [4.321, 0.227, 17.44], [8.31, 2.09, 22.876], [8.25, 6.665, 16.086], [6.619, 3.92, 17.458], [4.809, 8.81, 21.488], [3.088, 4.896, 19.665], [5.082, 6.546, 15.489], [4.647, 6.198, 19.138], [10.061, 9.925, 21.775], [1.313, 8.812, 21.488], [3.06, 4.675, 21.775], [8.309, 3.562, 21.486], [6.574, 0.172, 19.488], [9.417, 6.49, 14.392], [5.411, 2.887, 18.657], [10.315, 7.29, 19.194], [10.192, 2.076, 19.092], [10.06, 0.793, 23.248], [1.308, 6.086, 21.29], [0.985, 4.548, 17.658], [6.856, 7.83, 15.196], [6.437, 10.035, 16.366], [4.485, 3.977, 11.919], [5.05, 0.734, 14.575], [6.862, 5.263, 15.62], [2.009, 4.213, 11.992], [2.446, 4.463, 13.986], [8.123, 4.327, 13.603], [0.277, 0.555, 14.3], [10.414, 7.471, 16.363], [3.173, 3.496, 17.299], [5.567, 2.881, 16.088], [3.393, 2.806, 14.564], [2.347, 0.384, 15.314], [6.514, 0.922, 13.25], [8.369, 8.626, 13.142]]}, "run_times": ["melt and quench of 2 cells with the learned potential PET-MAD, 64 runs (160 atoms): 2,063 to 6,401 s each on 4 vCPUs (AMD EPYC, Intel Xeon).", "r²SCAN relaxation, 127 runs (160 atoms): 87 to 799 s each on 16 vCPUs (AMD EPYC, Intel Xeon).", "HSE06 single point, 4 runs (160 atoms): 402 to 529 s each on 16 vCPUs (AMD EPYC)."]}